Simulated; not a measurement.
{"formula": "C5H6O4", "space_group": "P-1", "property": "band gap", "method": {"name": "HSE06, without phonons or spin–orbit coupling, but for the values that name the coupling", "program": "dft", "known_error": "In our tests on crystals of molecules or rare-gas atoms, HSE06's gap was 2 to 4.6 eV narrower than our G₀W₀'s and 3.8 narrower than one measured band gap, though 0.3 above one edge of absorption."}, "notes": ["HSE06's band edges were sought on its k-mesh, at points where the ground state's bands lie at or near their edges, and where its own levels pointed to a narrower gap. So a place that symmetry doesn't fix is usually taken from those bands, and is only rough.", "Coordinates of k are in the reciprocal axes of the conventional cell."], "caution": "The crystal's structure or ground state is in some doubt; see the notes after the results.", "values": {"band_gap_eV": 5.12, "gap_type": "indirect", "valence_top_at": "near k = (0.43, 0.2, 0.66)", "conduction_bottom_at": "near k = (0.58, 0.27, 0.21)", "least_direct_gap_eV": 5.18, "least_direct_gap_at": "zone-boundary point k = (0.5, 0, 0.5)", "band_gap_with_spin_orbit_eV": 5.12}, "structure": {"cell": {"a": 5.488, "b": 6.882, "c": 7.816, "alpha": 91.86, "beta": 68.05, "gamma": 80.61}, "sites": [["C", "2i", 0.0894, 0.4383, 0.1813], ["C", "2i", 0.1046, 0.7964, 0.1324], ["C", "2i", 0.166, 0.6241, 0.2316], ["C", "2i", 0.2716, 0.6319, 0.3602], ["C", "2i", 0.3552, 0.8011, 0.425], ["H", "2i", 0.125, 0.5366, 0.7903], ["H", "2i", 0.1359, 0.3202, 0.2598], ["H", "2i", 0.1981, 0.3891, 0.0338], ["H", "2i", 0.2423, 0.9364, 0.9237], ["H", "2i", 0.3086, 0.4986, 0.4238], ["H", "2i", 0.3894, 0.0702, 0.4104], ["O", "2i", 0.1254, 0.1124, 0.8204], ["O", "2i", 0.3073, 0.8271, -0.0124], ["O", "2i", 0.301, 0.9716, 0.3649], ["O", "2i", 0.4721, 0.7765, 0.5332]], "relaxed_in": "r²SCAN+rVV10", "starting_structure": "a measured one from the Crystallography Open Database"}, "ground_state": {"method": "r²SCAN+rVV10", "program": "dft", "energy_above_hull_meV_per_atom": 173, "band_gap_eV": 4.12, "magnetic_order": "none"}, "notes_on_the_results": {"notes": ["Spin–orbit coupling doesn't change the gap in r²SCAN on this structure, and so is taken not to change HSE06's.", "The remaining notes are on the crystal's structure and ground state.", "Its volume ends 10% smaller than in the measured structure from which it began. The calculation leaves out thermal and zero-point expansion.", "Learned potentials relaxed some other structures of this formula and put them higher, and DFT didn't calculate them, so one may still be lower."]}, "run_times": {"this_property": ["HSE06 single point with band energies (30 atoms, 24 k-points, bands at 8 k-points): 24 s on 16 vCPUs (Intel Xeon).", "r²SCAN single point, 2 runs (30 atoms): 3 s (45 k-points) and 6 s (168 k-points) on 16 vCPUs (AMD EPYC).", "r²SCAN single point with band energies, 3 runs (30 atoms, 45 k-points): from 5 s (bands at 62 k-points) to 13 s (bands at 155 k-points) on 16 vCPUs, summing to 28 s.", "r²SCAN+SOC single point with band energies (30 atoms, 45 k-points, with a search for the band edges over many further k-points): 9 s on 16 vCPUs (AMD EPYC).", "Together these used 19 vCPU-minutes.", "Of these, the runs added for a study of the band edges with spin–orbit coupling (methods run: r²SCAN, r²SCAN+SOC) used 12 vCPU-minutes.", "A calculation may also rest on runs that weren't added for it."]}}